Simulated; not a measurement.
{"formula": "Mo2RhPt", "space_group": "Pmm2", "property": "Bader charges", "method": {"name": "r²SCAN, with Bader's analysis of the density", "program": "our DFT code", "known_error": "In our tests on over 100 crystals, our DFT code's and VASP's mean charges of an element differed by 0.01 e in the median, and by about 0.3 e at most, in perchlorates, where our DFT code's match a calculation with all the electrons."}, "notes": ["A Bader charge is not an oxidation state: in a salt it's usually smaller, and in an alloy it also counts how the atoms share the space.", "Our own script averages the atoms' charges, and gives any maximum of the density on a bond between two like atoms of a non-metal or metalloid to those atoms.", "Electrons between the atoms, as in an electride, count as an atom's unless the density has a maximum there.", "The values leave out spin–orbit coupling."], "values": {"mean_charges_e": {"Mo": 0.76, "Rh": -0.59, "Pt": -0.94}, "mean_basin_volumes_Å3": {"Mo": 13.2, "Rh": 15.4, "Pt": 17.3}}, "structure": {"cell": {"a": 2.73, "b": 4.437, "c": 4.882}, "sites": [["Mo", "1a", 0, 0, 0], ["Mo", "1b", 0, 0.5, 0.3326], ["Rh", "1c", 0.5, 0, 0.4944], ["Pt", "1d", 0.5, 0.5, 0.8314]], "relaxed_in": "r²SCAN", "starting_structure": "a calculated one from the Open Quantum Materials Database"}, "ground_state": {"method": "r²SCAN", "program": "our DFT code", "energy_above_hull_meV_per_atom": 0, "magnetic_order": "none"}, "run_times": {"this_property": ["Our DFT code, r²SCAN single point with Bader charges (4 atoms, 3,520 k-points): 40 s on 4 vCPUs (AMD EPYC)."]}}